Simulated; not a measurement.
{"formula": "Cu9V4O18Cl2", "space_group": "P-1", "property": "a calculation that gave no result", "of": {"calculation": "magnetocrystalline anisotropy", "settings": {"functional": "r2SCAN", "self-consistent": false}}, "method": {"name": "magnetocrystalline anisotropy, for the crystal as relaxed in r²SCAN+U (U = 3 eV on Cu and 1 eV on V)", "program": "dft"}, "notes": ["The remaining notes are on the crystal's structure and ground state.", "In our tests on ten oxides and oxychlorides of divalent Cu, the gap in r²SCAN with a U missed measured ones by 0.4 eV on average, and was from 1.0 too narrow to 0.4 too wide.", "r²SCAN+U can choose the wrong magnetic order, or give one to a crystal that really has none."], "structure": {"cell": {"a": 6.442, "b": 8.29, "c": 9.195, "alpha": 105, "beta": 96.32, "gamma": 107.43}, "sites": [["Cu", "1a", 0, 0, 0], ["Cu", "1b", 0, 0, 0.5], ["Cu", "1d", 0.5, 0, 0], ["Cu", "2i", 0.1427, 0.7208, 0.0258], ["Cu", "2i", 0.1708, 0.8317, 0.687], ["Cu", "2i", 0.4143, 0.5423, 0.6405], ["V", "2i", 0.1113, 0.5852, 0.3502], ["V", "2i", 0.3239, 0.2531, 0.8505], ["O", "2i", 0.0891, 0.782, 0.4616], ["O", "2i", 0.1106, 0.5854, 0.1697], ["O", "2i", 0.1285, 0.2343, 0.9648], ["O", "2i", 0.1332, 0.586, 0.6567], ["O", "2i", 0.1916, 0.8866, 0.9039], ["O", "2i", 0.2118, 0.0716, 0.683], ["O", "2i", 0.3427, 0.5391, 0.4193], ["O", "2i", 0.3909, 0.4411, 0.8071], ["O", "2i", 0.4543, 0.7759, 0.0519], ["Cl", "2i", 0.352, 0.1304, 0.2752]], "relaxed_in": "r²SCAN+U (U = 3 eV on Cu and 1 eV on V)", "starting_structure": "a measured one from the Crystallography Open Database"}, "ground_state": {"method": "r²SCAN+U", "program": "dft", "energy_above_hull_meV_per_atom": 0, "magnetic_order": "ferrimagnetic"}, "notes_on_the_results": {"notes": ["The anisotropy is not settled, since the spins' response to spin–orbit coupling comes out unstable. An unstable response may be the method's fault, or the calculated collinear order may be no minimum."]}, "run_times": {"this_calculation": ["r²SCAN single point with force-theorem magnetic anisotropy, stopped by an error, 3 runs (33 atoms, 36 k-points, spin-polarised): 2.1 to 3.9 min each on 16 vCPUs (AMD EPYC), summing to 8.7 min."]}}